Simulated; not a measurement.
{"formula": "U2Ti3Si4", "space_group": "P2_1/c", "property": "orbital make-up of the electronic states", "method": {"name": "r²SCAN, with Löwdin's projections of the states", "program": "our DFT code", "known_error": "In our tests on 61 crystals, our DFT code and VASP agreed within 0.05 eV on a centre and 1 point on a share nine times in ten, but another choice of orbitals often changes a share by 10 to 60% of itself, and typically moves a centre by 0.1 eV, or by 0.3 for an early metal's d and 0.7 for a metal's p."}, "notes": ["Our DFT code projects the states on free atoms' orbitals, made orthogonal by Löwdin's method, and our own script averages over energy, so counts and shares are approximate.", "A shell's centre is the mean energy of the middle 80% of its filled states, over all its element's atoms, and its marks are the means around their 10% and 90% points. Its count includes its share of the bonds, so a formally empty shell has one too.", "Energies are from the Fermi level, and states are counted down to −12 eV, or −17 for U 6d, Ti 3d and Si 3p. A shell may have gaps between its marks, so its centre is a mean and needn't be a level. Weight in a distant band can pull a mark far out, and the centre too.", "In reality the 5f states of U are much changed by spin–orbit coupling and by correlation, which are left out, so their figures are only a rough guide.", "Densities of states are of both spins, and are converged to about 5%, except beside narrow peaks and in dips. Those at the Fermi level are averaged over about 0.1 eV, so beside a steep edge they take in its tail.", "The rest of the states lies in shells that aren't named, such as most elements' outer s, or in no orbital, as between the atoms. Most metals' empty p shells aren't projected on, so their neighbours' counts and shares take in part of that weight.", "The d shell of U is wide enough to take in part of the neighbours' states, so its weight in the filled states and at the Fermi level can be too high.", "The remaining notes are on the crystal's structure and ground state.", "A partly filled 5f shell has several states in r²SCAN, and a calculation can end in one that is up to 0.1 eV per atom above the lowest, with another gap and another ranking of the magnetic orders. In our tests, r²SCAN's volumes for metals with moments on uranium ran from 4% too small to 7% too large.", "DFT can miss strong correlation in the 5f bands of uranium, so the real states at the Fermi level may be quite different.", "r²SCAN can give a metal moments that are too large, or that the real one lacks, and can choose the wrong order."], "caution": "The crystal's structure or ground state is in some doubt; see the notes after the results.", "values": {"filled_shells": {"U 6d": {"electrons_per_atom": 3.2, "centre_eV": -2.83, "lower_mark_eV": -7.7, "upper_mark_eV": -0.6}, "U 5f": {"electrons_per_atom": 2.9, "centre_eV": -0.69, "lower_mark_eV": -2.3, "upper_mark_eV": -0.2}, "Ti 3d": {"electrons_per_atom": 2.9, "centre_eV": -1.51, "lower_mark_eV": -4.6, "upper_mark_eV": -0.3}, "Si 3p": {"electrons_per_atom": 2.8, "centre_eV": -2.8, "lower_mark_eV": -5.4, "upper_mark_eV": -1.2}}, "states_at_the_fermi_level_per_eV_per_atom": 0.81, "mean_states_per_eV_per_atom_in_ranges_from_the_fermi_level": {"−1.5 to 0 eV": 1.0, "−0.3 to 0 eV": 0.99, "0 to 0.3 eV": 0.76, "0 to 1.5 eV": 1.17}, "shares_at_the_fermi_level_percent": {"U 5f": 41, "Ti 3d": 36, "U 6d": 12, "Si 3p": 6, "the rest": 4}, "states_at_the_fermi_level_per_eV_per_atom_of_its_element": {"U 6d": 0.46, "U 5f": 1.52, "Ti 3d": 0.87, "Si 3p": 0.11}}, "structure": {"cell": {"a": 6.994, "b": 6.964, "c": 6.937, "beta": 109.69}, "sites": [["U", "4e", 0.323, 0.1567, 0.4406], ["Ti", "2a", 0, 0, 0], ["Ti", "4e", 0.2469, 0.6737, 0.249], ["Si", "4e", 0.0089, 0.1305, 0.634], ["Si", "4e", 0.4139, 0.5412, 0.6238]], "relaxed_in": "r²SCAN", "starting_structure": "a calculated one from the Materials Project"}, "ground_state": {"method": "r²SCAN", "program": "our DFT code", "energy_above_hull_meV_per_atom": 0, "magnetic_order": "ferrimagnetic", "kind_of_order_is_decided_in_this_method": false}, "notes_on_the_results": {"notes": ["Within 1.5 eV of the Fermi level the density of states, per eV and atom and averaged over about 0.1 eV, is highest (1.62) at +1.25 eV. Within 1.5 eV of the Fermi level it is lowest (0.44) at −1.25 eV.", "The remaining notes are on the crystal's structure and ground state.", "The ground state's moments on uranium are the spins alone, without the orbital moments that spin–orbit coupling brings. The real moments on uranium, and their order, may be quite different, and in many such metals they vanish.", "The magnetic order is undecided, since the lowest states are too close to rank with confidence.", "Against the structure on which the magnetic orders were first compared, the lowest one's relaxation shifts atoms by up to 0.06 Å."]}, "run_times": {"this_property": ["Our DFT code, r²SCAN single point with density of states (18 atoms, 180 k-points, 10×10×10 k-mesh for the density of states, spin-polarised): 9.1 min on 16 vCPUs (AMD EPYC)."]}}